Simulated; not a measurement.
{"formula": "Sr2ZnScO5", "space_group": "Cmc2_1", "property": "orbital make-up of the electronic states", "method": {"name": "r²SCAN, with Löwdin's projections of the states", "program": "our DFT code", "known_error": "In our tests on 61 crystals, our DFT code and VASP agreed within 0.05 eV on a centre and 1 point on a share nine times in ten, but another choice of orbitals often changes a share by 10 to 60% of itself, and typically moves a centre by 0.1 eV, or by 0.3 for an early metal's d and 0.7 for a metal's p."}, "notes": ["Our DFT code projects the states on free atoms' orbitals, made orthogonal by Löwdin's method, and our own script averages over energy, so counts and shares are approximate.", "A shell's centre is the mean energy of the middle 80% of its filled states, over all its element's atoms, and its marks are the means around their 10% and 90% points. Its count includes its share of the bonds, so a formally empty shell has one too.", "What a shell has below the lowest energy that is counted, as in the 2s bands of N, O and F, is left out, so its count can be short.", "In our tests against measurement (in arXiv:1505.05245 and arXiv:2007.11150), r²SCAN put the d states of Zn and Cd 1.6 to 3.2 eV too high.", "Energies are from the Fermi level, and states are counted down to −12 eV, or −17 for Zn 3d. A shell may have gaps between its marks, so its centre is a mean and needn't be a level. Weight in a distant band can pull a mark far out, and the centre too.", "Densities of states are of both spins, and are converged to about 5%, except beside narrow peaks and in dips. Those at the Fermi level are averaged over about 0.1 eV, so beside a steep edge they take in its tail.", "The rest of the states lies in shells that aren't named, such as most elements' outer s, or in no orbital, as between the atoms. Most metals' empty p shells aren't projected on, so their neighbours' counts and shares take in part of that weight.", "The empty d shell of Sr is projected on for the shares, and not for the counts.", "The d shells of Sr and Sc are wide enough to take in part of the neighbours' states, so their weight in the filled states and at the Fermi level can be too high.", "The remaining notes are on the crystal's structure and ground state.", "r²SCAN can give a metal moments that are too large, or that the real one lacks, and can choose the wrong order."], "caution": "The crystal's structure or ground state is in some doubt; see the notes after the results.", "values": {"filled_shells": {"Zn 3d": {"electrons_per_atom": 9.9, "centre_eV": -4.86, "lower_mark_eV": -5.5, "upper_mark_eV": -2.5}, "Sc 3d": {"electrons_per_atom": 1.2, "centre_eV": -1.95, "lower_mark_eV": -3.2, "upper_mark_eV": -0.8}, "O 2p": {"electrons_per_atom": 5.2, "centre_eV": -1.51, "lower_mark_eV": -3.6, "upper_mark_eV": -0.4}}, "states_at_the_fermi_level_per_eV_per_atom": 0.51, "mean_states_per_eV_per_atom_in_ranges_from_the_fermi_level": {"−1.5 to 0 eV": 1.14, "−0.3 to 0 eV": 0.67, "0 to 0.3 eV": 0.33, "0 to 1.5 eV": 0.075}, "shares_at_the_fermi_level_percent": {"O 2p": 89, "Zn 3d": 5, "Sr 4d": 2, "Sc 3d": 1, "the rest": 3}, "states_at_the_fermi_level_per_eV_per_atom_of_its_element": {"Sr 4d": 0.042, "Zn 3d": 0.25, "Sc 3d": 0.039, "O 2p": 0.82}}, "structure": {"cell": {"a": 3.301, "b": 14.037, "c": 10.337}, "sites": [["Sr", "4a", 0, 0.1166, 0], ["Sr", "4a", 0, 0.1318, 0.4081], ["Zn", "4a", 0, 0.4907, 0.2264], ["Sc", "4a", 0, 0.2141, 0.6979], ["O", "4a", 0, 0.0592, 0.6609], ["O", "4a", 0, 0.2882, 0.0627], ["O", "4a", 0, 0.2999, 0.328], ["O", "4a", 0, 0.3635, 0.6963], ["O", "4a", 0, 0.4995, 0.9119]], "relaxed_in": "r²SCAN", "starting_structure": "a calculated one from the Alexandria database"}, "ground_state": {"method": "r²SCAN", "program": "our DFT code", "energy_above_hull_meV_per_atom": 114, "magnetic_order": "ferromagnetic"}, "notes_on_the_results": {"notes": ["Within 1.5 eV of the Fermi level the density of states, per eV and atom and averaged over about 0.1 eV, is highest (1.44) at −0.50 eV. It stays above half of that from −2.53 to −0.23 eV, which reaches beyond those 1.5 eV. Within 1.5 eV of the Fermi level it is lowest (0.000) at the upper end of that range.", "The remaining notes are on the crystal's structure and ground state.", "The crystal's carriers and moments are those of holes in its anions' p bands. A functional without exact exchange spreads such holes too far, and so can a hybrid on the same symmetric structure. A real crystal would probably trap them, on single anions or in bonds between two, and not be a magnetic metal."]}, "run_times": {"this_property": ["Our DFT code, r²SCAN single point with density of states, 2 runs (18 atoms, 484 k-points, 2,800-point k-mesh for the density of states, spin-polarised): 4.8 to 5.1 min each on 16 vCPUs (AMD EPYC).", "Of these, the runs added for the analysis of the shells (methods run: r²SCAN) used 77 vCPU-minutes.", "Of these, the runs added for the analysis of the Fermi level (methods run: r²SCAN) used 82 vCPU-minutes.", "A calculation may also rest on runs that weren't added for it."]}}